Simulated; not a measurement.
{"formula": "CuMgO2", "space_group": "Cmme", "property": "magnetic ordering temperature, exchange couplings and magnons", "method": {"name": "r²SCAN linear response, with a classical Monte Carlo", "program": "The DFT code and UppASD 6.0.2", "known_error": "On insulators it came within a fifth of the measured ordering temperature for 10 of 16 in our first test, but within a quarter for only 3 of 11 in a second, where it gave 0.5 to 5 times the measured one."}, "notes": ["The spins are turned slightly, with all the electrons free to relax, and the energy is mapped on E = −Σ J e·e over pairs of unit vectors, so a positive J favours parallel spins.", "The magnons are from linear spin-wave theory without anisotropy.", "The response is on a k-mesh of 220 points, with 172 empty bands and a smearing of 0.05 eV.", "The Curie–Weiss temperature is much rougher than an ordering temperature, and can have the wrong sign where couplings compete.", "A coupling's neighbours are the number of such pairs that an atom of its first site has, on average.", "With the same couplings, quantum spins S would have mean-field and Curie–Weiss temperatures (S + 1)/S times as large as these classical ones.", "On Cu, r²SCAN's magnons are probably too high, as Sr₂CuO₂Cl₂'s are by over half.", "An element's sites are numbered as they come in the structure.", "The remaining notes are on the crystal's structure and ground state.", "r²SCAN can choose the wrong magnetic order, or give one to a crystal that really has none."], "caution": "The crystal's structure or ground state is in some doubt; see the notes after the results.", "values": {"neel_temperature_K": 289, "mean_field_temperature_K": 435, "curie_weiss_temperature_K": -202, "model_keeps_the_order": true, "magnon_bandwidth_meV": 404, "fastest_magnon_speed_km_per_s": 170, "slowest_magnon_speed_km_per_s": 47, "mean_spins_with_what_they_induce_μB": {"Cu": 0.75}, "chief_couplings": [{"pair": "Cu–Cu", "distance_Å": 3.03, "neighbours": 2, "spins": "parallel", "J_meV": 4.4}, {"pair": "Cu–Cu", "distance_Å": 3.05, "neighbours": 2, "spins": "parallel", "J_meV": 0.24}, {"pair": "Cu–Cu", "distance_Å": 4.07, "neighbours": 2, "spins": "opposed", "J_meV": -34.7}, {"pair": "Cu–Cu", "distance_Å": 4.3, "neighbours": 4, "spins": "parallel", "J_meV": 4.0}, {"pair": "Cu–Cu", "distance_Å": 5.92, "neighbours": 8, "spins": "opposed", "J_meV": -1.5}, {"pair": "Cu–Cu", "distance_Å": 8.15, "neighbours": 2, "spins": "parallel", "J_meV": 5.5}]}, "structure": {"cell": {"a": 6.069, "b": 8.147, "c": 3.05}, "sites": [["Cu", "4e", 0.25, 0.25, 0], ["Mg", "4d", 0, 0, 0.5], ["O", "4a", 0.25, 0, 0], ["O", "4g", 0, 0.25, 0.4015]], "relaxed_in": "r²SCAN", "starting_structure": "a calculated one from the Materials Project"}, "ground_state": {"method": "r²SCAN", "program": "dft", "energy_above_hull_meV_per_atom": 38, "magnetic_order": "antiferromagnetic"}, "notes_on_the_results": {"notes": ["In this calculation it is an insulator. The moment on O2 (0.14 μB) counts as induced, and not as a spin.", "All of one atom's couplings add up to: Cu +113 meV. In such a sum each counts as positive where it favours this order. The model fades them out between 7 and 14 Å, and each sum is of the faded ones, though the chief couplings are given whole. In the model, parallel spins lie 82 meV per spin above this order, with the structure held.", "In the model this order is stable against every small turn, so no spiral, canting or other order lies lower.", "The remaining notes are on the crystal's structure and ground state.", "Learned potentials relaxed some other structures of this formula and put them higher, and DFT didn't calculate them, so one may still be lower.", "Without a U, the gap in r²SCAN of a compound with moments on an open d shell can be several times too narrow."]}, "run_times": {"this_property": ["r²SCAN single point (16 atoms, 120 k-points, spin-polarised, light settings): 32 s on 4 vCPUs (AMD EPYC).", "r²SCAN single point with exchange couplings (16 atoms, 220 k-points, spin-polarised): 7.8 min on 16 vCPUs (AMD EPYC).", "UppASD, classical Heisenberg Monte Carlo temperature scan with the model's ground state and spin waves (4 spins and 644 couplings per cell, supercells of some thousands of spins): 17 s on 16 vCPUs (Intel Xeon).", "Together these used 2.2 vCPU-hours."]}}